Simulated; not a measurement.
{"formula": "Tl2HoYSe4", "space_group": "P2/m", "property": "relaxed structure and formation energy", "method": {"name": "r²SCAN+rVV10", "program": "our DFT code"}, "notes": ["A learned potential took the relaxation's first steps, and DFT finished it. No distortion of lower symmetry was looked for, except any that an order of spins or orbitals brings, so the crystal may be unstable against one.", "The values with spin–orbit coupling rest on a further run, with no atom moved. All the others leave it out. In our tests on six compounds, our DFT code and VASP differed by 0.01 eV per atom on average in the coupling's effect on the formation energy.", "The hull is built from a list of measured and predicted phases of these elements, in the same method. Most of those were relaxed by a learned potential and then loosely by DFT, which in a few left the potential's cell as it was.", "A label such as Tl1 counts that element's sites, in the structure's order.", "Our list of phases has no other structure of this formula, so none was compared.", "Ho is calculated as trivalent, with its 4f electrons held in the core, so their moment and levels are left out. Its PAW file is pslibrary's, regenerated with an added f projector that was set by agreement with VASP.", "Holding 4f in the core leaves false steps in formation energy from one lanthanide to the next. The energy above the hull mostly cancels these steps. A frozen 4f shell overstates the lanthanides' contraction. In our r²SCAN tests against measured cells, insulators' volumes were typically 2% too large with Pr or Nd and 1 to 2% too small with Dy to Tm, against 0.5% too large with Y, La or Lu.", "The gap in r²SCAN+rVV10 is typically 20 to 30% too narrow, by our tests.", "With spin–orbit coupling a gap in r²SCAN+rVV10 is usually too narrow, so it needn't be nearer the real one than the gap without.", "Its values with spin–orbit coupling are our DFT code's without it, plus the changes that VASP finds in r²SCAN, since our DFT code can't add it with our PAW files that hold 4f electrons in the core."], "values": {"formation_energy_eV_per_atom": -1.606, "energy_above_hull_meV_per_atom": 0, "band_gap_eV": 1.43, "gap_is_direct": false, "least_direct_gap_eV": 1.51, "density_g_per_cm3": 7.17, "volume_Å3_per_atom": 28.34, "magnetic_order_without_4f_moments": "none", "formation_energy_with_spin_orbit_eV_per_atom": -1.574, "band_gap_with_spin_orbit_eV": 1.33, "least_direct_gap_with_spin_orbit_eV": 1.46, "dimensions_of_bonding": 3, "is_polar": false, "nearest_neighbours_Å": {"Ho–Se": 2.85, "Y–Se": 2.87, "Tl–Se": 3.28}, "neighbours": {"Tl1": "6 Se at 3.28 Å [TlSe₆ octahedron, angles 77 to 103°]", "Tl2": "6 Se at 3.29 Å [TlSe₆ octahedron, angles 78 to 102°]", "Ho": "6 Se at 2.85 Å [HoSe₆ octahedron]", "Y": "6 Se at 2.87 Å [YSe₆ octahedron]", "Se1": "2 Ho at 2.85 Å, 1 Y at 2.87 Å and 3 Tl (1 at 3.28 and 2 at 3.29 Å)", "Se2": "1 Ho at 2.85 Å, 2 Y at 2.87 Å and 3 Tl (2 at 3.28 and 1 at 3.29 Å)"}, "lowest_mixture_of_other_formulas": [{"formula": "TlHoSe2", "space_group": "R-3m", "share_of_atoms": 0.5, "formation_energy_eV_per_atom": -1.606, "structure_is_from": "the Materials Project"}, {"formula": "TlYSe2", "space_group": "R-3m", "share_of_atoms": 0.5, "formation_energy_eV_per_atom": -1.608, "structure_is_from": "the Materials Project"}], "energy_above_that_mixture_meV_per_atom": 0}, "structure": {"cell": {"a": 7.145, "b": 4.124, "c": 8.055, "beta": 107.19}, "sites": [["Tl", "1a", 0, 0, 0], ["Tl", "1e", 0.5, 0.5, 0], ["Ho", "1f", 0, 0.5, 0.5], ["Y", "1g", 0.5, 0, 0.5], ["Se", "2m", 0.2334, 0, 0.7051], ["Se", "2n", 0.263, 0.5, 0.2941]], "relaxed_in": "r²SCAN+rVV10", "before_relaxation": {"source": "a calculated one from the Alexandria database", "space_group": "P2/m", "cell": {"a": 7.239, "b": 4.179, "c": 8.138, "beta": 107.24}, "sites": [["Tl", "1a", 0, 0, 0], ["Tl", "1e", 0.5, 0.5, 0], ["Ho", "1f", 0, 0.5, 0.5], ["Y", "1g", 0.5, 0, 0.5], ["Se", "2m", 0.2331, 0, 0.7036], ["Se", "2n", 0.2639, 0.5, 0.2957]]}}, "notes_on_the_results": {"notes": ["Through its 6 Se, Tl1 shares edges with 6 Tl, 4 Ho and 2 Y, and corners with 6 Y. Through its 6 Se, Tl2 shares edges with 6 Tl, 2 Ho and 4 Y, and corners with 6 Ho. Through its 6 Se, Ho shares edges with 6 Tl, 2 Ho and 4 Y, and corners with 6 Tl. Through its 6 Se, Y shares edges with 6 Tl, 4 Ho and 2 Y, and corners with 6 Tl.", "The formation energy is relative to hcp Tl, hcp Ho (taken without spin, though weak 5d moments would lower that metal by about 20 meV per atom in r²SCAN with 4f frozen), hcp Y (ferromagnetic in r²SCAN+rVV10, unlike the real metal; the moments lower that metal by about 40 meV per Y atom) and trigonal Se.", "No moments survive from a start with parallel spins.", "The band gap is indirect, from the zone-boundary point k = (0, 0, 0.5) to a point near k = (0.45, 0.44, −0.51). The least direct gap lies at the zone-boundary point k = (0, 0, 0.5). Here k is in the reciprocal axes of the conventional cell.", "In VASP's r²SCAN, the gap with spin–orbit coupling is 1.38 eV, against 1.48 eV without it. Its band edges weren't searched for again with spin–orbit coupling, so its gap with that may be too wide."], "on_the_method": {"known_error": "On compounds with a large volume per atom in our tests, it missed measured formation enthalpies by 0.06 eV per atom and volumes by 1.7% on average. Its competing phases and elements may have used any of our builds. Put on one zero, their energies agreed within 0.13 meV per atom in nine of ten, but about one magnetic run in fifty ended in another state."}}, "run_times": {"relaxation_and_ground_state": ["The learned potential PET-OMat, first guess at the structure, which DFT may not use (8 atoms): 7 s on 4 vCPUs (AMD EPYC).", "Our DFT code, r²SCAN+rVV10 single point (8 atoms, 48 k-points, spin-polarised): 18 s on 4 vCPUs (Intel Xeon).", "Our DFT code, r²SCAN+rVV10 relaxation (8 atoms, 48 k-points, 6 steps): 31 s on 4 vCPUs (Intel Xeon).", "Our DFT code, r²SCAN+rVV10 relaxation (8 atoms, 168 k-points, 2 steps): 17 s on 16 vCPUs (Intel Xeon).", "Our DFT code, r²SCAN+rVV10 single point with band energies (8 atoms, 48 k-points, bands at 110 k-points): 9 s on 16 vCPUs (Intel Xeon).", "Our DFT code, r²SCAN+rVV10 single point with band energies, 3 runs (8 atoms, 48 k-points): from 15 s (bands at 34 k-points) to 29 s (bands at 61 k-points) on 4 vCPUs (Intel Xeon), summing to 61 s."]}}